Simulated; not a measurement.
{"material": "amorphous GeO₂", "defect": "As in place of Ge", "method": "These results are calculated by density functional theory, in the hybrid HSE06 unless a key names another functional. The film is modelled by 6 periodic cells, with no surface, which were chosen from 11 for a low energy and a wide gap. First the learned potential PET-MAD-S 1.6 quenched them from the melt at about 60 K/ps, with springs to keep hot anions from pairing. r²SCAN then aged each by keeping whichever of over 100 local disturbances lowered it, and r²SCAN+rVV10 relaxed it to zero stress. Plain r²SCAN then relaxed its atoms once more. Each site is a random Ge atom of a cell. The film only relaxes about the defect, and isn't melted or annealed with it, so an impurity that was there during growth may be bonded otherwise. Our plane-wave PAW DFT code relaxed each charge at fixed volume and spin, first in r²SCAN (500 eV) from distorted starts and from the neighbouring charges' structures, and then in HSE06 (450 eV) from the best of those, at the k-point (¼, ¼, ¼), with Γ too for the band edges. Spin–orbit coupling and zero-point motion are left out. Charged cells have Kumagai and Oba's correction, and vertical levels that of Gake et al., both in our own code, with the film's dielectric constants from perturbation theory in r²SCAN, at Γ in one to three of its cells.", "known_error": "In our tests, mostly on vacancies, H and main-group guests in oxides and nitrides, a site's thermodynamic level in HSE06 moved by 0.05 eV in VASP at the same structures (root mean square), by 0.2 in a cell four times as large, and by 0.2 with 60% more starts, which moved a mean of six sites by 0.1. Most hardly moved, and a few by 1 eV or more. Those starts moved HSE06's vertical levels by 0.4 eV, and formation energies in both HSE06 and r²SCAN by 0.2, apart from two sites in Si₃N₄. Where we compared them, HSE06's gaps of such cells lay from about 1.5 eV under measured ones (SiO₂ and AlN) to about 1 over (Nb₂O₅), so whether a level near an edge is in a real film's gap isn't settled.", "check_against_measurements": "In HSE06, eleven vertical levels in amorphous oxides were 0.9 eV from measured absorption, photoemission and detrapping energies (root mean square), which misses our bar of 0.6, though an absorption also has the attraction that these leave out. The error in a change was 1.2 eV, against 2.1 for predicting none. HSE06's thermodynamic levels in two silicate glasses failed against redox potentials in melts: under 80% of pairs were in order, and changes were worse than predicting none. A melt compensates each charge and these cells don't, and the errors follow the defect's charge, by about 1 eV for each unit.", "definitions": "A level is the Fermi level at which two relaxed charges are equal in energy, whatever barrier lies between them. A vertical level keeps the atoms of its first charge, and has no attraction between electron and hole. Each method's edges are its own highest filled and lowest empty levels of the same cell with nothing added. They can be tail states, and they and the film's own traps can lie on the miscoordinated atoms that a fast quench leaves. U is the level at which a charge gains an electron less that at which it loses one. It is given only at sites where every carrier is on or beside the defect, and the spin on the As changes in both steps with no bond between anions made or broken, so its mean needn't be the difference of the mean levels. A carrier counts as spread if under about half of it lies in a sphere of 15 atoms' volume. So small a cell can't hold a shallow, hydrogen-like state. A state with no unpaired electron is spin-restricted. Each method has its own state of each charge, which is the lowest that it found, except that one with a spread carrier has to be 0.7 eV lower to count, and one with a carrier trapped elsewhere 0.5 eV. Charges that weren't tried can be lower, as the film itself can trap further carriers. A bond is any contact within 0.45 Å of the covalent radii's sum that no third atom bridges at over 80°. Formation energies have the Fermi level at the method's own valence edge, and exchange atoms with black As and Ge. They leave out what the glass itself gained, where undoing the defect shows a gain. If the As held all the change, its formal valence would be the charge plus 4. An atom's spin or share is that in its Voronoi cell.", "charges_tried": ["+1", "0", "−1"], "site": "1 of 6", "place_angstrom": [5.54, 9.24, 9.69], "bonds_of_the_Ge_that_was_there_in_r2scan": "O at 1.74, O at 1.74, O at 1.75, O at 1.75 Å", "the_host_cells_atoms_by_number_of_bonds_in_r2scan": {"Ge": {"4": 36}, "O": {"2": 72}}, "structure_before_relaxing_made_from_the_r2scan_host": {"lattice_angstrom": [[11.444, -0.068, -0.373], [-0.068, 12.42, 0.459], [-0.373, 0.459, 12.699]], "positions_angstrom": {"Ge1": [3.76, 1.46, 8.54], "Ge2": [0.64, 10.19, 10.14], "Ge3": [9.76, 11.11, 5.65], "Ge4": [7.08, 12.01, 9.67], "Ge5": [5.91, 4.74, 8.58], "Ge6": [6.96, 0.12, 1.42], "Ge7": [3.32, 8.8, 7.38], "Ge8": [0.88, 7.41, 3.14], "Ge9": [10.49, 8.45, 7.55], "Ge10": [5.76, 1.45, 11.22], "Ge11": [6.03, 5.96, 5.7], "Ge12": [4.54, 4.21, 11.34], "Ge13": [0.27, 11.69, 3.42], "Ge14": [8.16, 3.76, 5.12], "Ge15": [1.44, 3.83, 12.11], "Ge16": [4.86, 7.42, 12.42], "Ge17": [2.68, 9.98, 2.54], "Ge18": [11.09, 4.19, 6.23], "Ge19": [-0.17, 1.21, 6.78], "Ge20": [9.24, 10.26, 10.93], "Ge21": [9.39, 7.96, 2.38], "Ge22": [6.57, 2.08, 7.36], "Ge23": [7.41, 10.18, 3.67], "Ge24": [11.04, 1.77, 0.88], "Ge25": [1.26, 6.89, 6.11], "Ge26": [7.54, 7.35, 8.1], "Ge27": [8.21, 2.91, 2.11], "Ge28": [0.89, 6.27, 0.23], "Ge29": [9.81, 11.58, 0.73], "Ge30": [2.2, 9.34, 12.5], "Ge31": [4.9, 8.51, 4.62], "Ge32": [7.41, 5.89, 1.35], "Ge33": [0.74, 2.91, 9.08], "Ge34": [9.13, 7.42, 12.09], "Ge35": [1.94, 11.64, 7.79], "O36": [2.0, 11.35, 3.38], "O37": [0.73, 11.54, 9.04], "O38": [10.75, 7.72, 3.42], "O39": [8.85, 8.56, 10.79], "O40": [8.56, 11.0, 12.35], "O41": [9.99, 7.98, 0.74], "O42": [-0.13, 2.69, 5.87], "O43": [2.2, 10.05, 10.9], "O44": [10.34, 1.03, 12.32], "O45": [4.0, 8.82, 8.98], "O46": [7.2, 0.84, 10.44], "O47": [-0.19, 7.68, 6.62], "O48": [9.27, 7.39, 8.2], "O49": [3.12, 3.36, 11.92], "O50": [4.82, 2.18, 7.36], "O51": [8.93, 3.19, 3.67], "O52": [0.53, 3.16, 10.78], "O53": [8.59, 9.48, 2.59], "O54": [8.43, 6.52, 2.62], "O55": [9.79, 12.65, 6.44], "O56": [5.65, 8.4, 11.22], "O57": [6.99, 0.42, 7.7], "O58": [0.75, 5.27, 5.72], "O59": [0.22, 4.37, 8.26], "O60": [11.0, 10.74, 1.7], "O61": [6.97, 1.68, 2.2], "O62": [11.59, 8.7, 8.89], "O63": [5.23, 5.09, 7.0], "O64": [6.9, 4.88, 4.66], "O65": [10.4, 6.26, 11.86], "O66": [4.81, 5.71, 12.12], "O67": [1.22, 12.79, 6.71], "O68": [9.61, 2.77, 1.06], "O69": [6.83, 8.86, 8.59], "O70": [6.88, 6.09, 9.13], "O71": [2.57, 7.23, 7.22], "O72": [4.83, 6.77, 4.71], "O73": [4.55, 9.16, 6.2], "O74": [8.69, -0.15, 1.33], "O75": [0.0, 0.98, 2.76], "O76": [1.9, 7.39, 4.55], "O77": [6.58, 8.83, 4.34], "O78": [4.05, 9.3, 3.34], "O79": [2.1, 10.03, 7.13], "O80": [0.99, 2.8, 0.84], "O81": [7.37, 2.39, 5.86], "O82": [7.71, 6.5, 12.42], "O83": [2.35, 2.47, 8.58], "O84": [0.73, 8.37, 12.38], "O85": [6.99, 3.35, 8.51], "O86": [9.37, 4.56, 6.12], "O87": [4.39, 1.25, 10.16], "O88": [9.79, 9.9, 6.9], "O89": [6.29, 11.24, 2.87], "O90": [8.56, 11.1, 9.56], "O91": [7.15, 7.08, 6.42], "O92": [11.1, 10.93, 4.53], "O93": [5.89, 3.14, 11.66], "O94": [1.48, 8.75, 2.23], "O95": [4.52, 4.48, 9.6], "O96": [3.01, 10.24, 0.84], "O97": [10.94, 10.61, 10.99], "O98": [3.29, 8.02, 12.79], "O99": [8.21, 11.12, 4.89], "O100": [0.92, 6.08, 1.99], "O101": [5.96, 0.07, 0.0], "O102": [3.44, 12.25, 8.41], "O103": [5.73, 10.94, 10.03], "O104": [7.15, 4.21, 1.62], "O105": [1.58, 5.57, 12.19], "O106": [-0.32, 1.65, 8.48], "O107": [6.05, 6.98, 1.27], "As108": [5.54, 9.24, 9.69]}}, "gap_in_hse06_ev": 5.41, "gap_in_r2scan_ev": 4.13, "levels": [{"charges": "+1/0", "above_valence_edge_in_hse06_ev": 4.13, "below_conduction_edge_in_hse06_ev": 1.28, "above_valence_edge_in_r2scan_ev": 3.05}, {"charges": "0/−1", "above_valence_edge_in_hse06_ev": 2.44, "below_conduction_edge_in_hse06_ev": 2.97, "above_valence_edge_in_r2scan_ev": 1.56}, {"charges": "+1/−1", "above_valence_edge_in_hse06_ev": 3.28, "below_conduction_edge_in_hse06_ev": 2.12, "above_valence_edge_in_r2scan_ev": 2.3}], "vertical_levels": [{"from_charge": "0", "to_charge": "+1", "above_valence_edge_in_hse06_ev": 1.5, "below_conduction_edge_in_hse06_ev": 3.9}, {"from_charge": "0", "to_charge": "−1", "above_valence_edge_in_hse06_ev": 5.35, "below_conduction_edge_in_hse06_ev": 0.05}, {"from_charge": "−1", "to_charge": "0", "above_valence_edge_in_hse06_ev": 0.83, "below_conduction_edge_in_hse06_ev": 4.58}], "u_by_charge_in_hse06_ev": {"0": -1.69}, "states_in_hse06": [{"charge": "+1", "unpaired_electrons": 0, "lowest_of_the_charges_tried_at_fermi_levels": "below 3.28 eV", "formation_energy_in_r2scan_ev": -0.25, "correction_included_in_hse06_ev": 0.32, "bonds_of_the_added_As": "O at 1.67, O at 1.68, O at 1.68, O at 1.69 Å", "unpaired_electrons_tried_in_either_method": [0], "starts": {"HSE06": 1, "r²SCAN": 8}, "largest_force_ev_per_angstrom": 0.016, "relaxed_positions_of_atoms_that_moved_over_0.15_angstrom": {"O47": [-0.2, 7.48, 6.72], "O55": [9.83, 12.54, 6.57], "O66": [4.89, 5.73, 11.95], "O88": [9.79, 9.76, 6.79], "O98": [3.32, 8.02, 12.62], "O103": [5.71, 10.83, 9.92]}}, {"charge": "0", "unpaired_electrons": 1, "carriers": "on or beside the defect", "formation_energy_in_r2scan_ev": 2.8, "bonds_of_the_added_As": "O at 1.74, O at 1.75, O at 1.83, O at 1.87 Å", "atoms_with_most_spin": [{"atom": "As108", "spin": 0.37}, {"atom": "O45", "spin": 0.26, "from_the_added_atom_angstrom": 1.9, "bonds": "Ge at 1.74, As at 1.87 Å"}, {"atom": "O103", "spin": 0.2, "from_the_added_atom_angstrom": 1.8, "bonds": "Ge at 1.76, As at 1.83 Å"}], "unpaired_electrons_tried_in_either_method": [1], "starts": {"HSE06": 1, "r²SCAN": 11}, "largest_force_ev_per_angstrom": 0.018, "relaxed_positions_of_atoms_that_moved_over_0.15_angstrom": {"Ge4": [7.26, 12.1, 9.74], "Ge7": [3.31, 8.6, 7.38], "Ge26": [7.39, 7.44, 8.18], "O43": [2.21, 9.87, 10.8], "O45": [4.23, 8.23, 8.82], "O46": [7.35, 0.98, 10.47], "O47": [-0.28, 7.56, 6.65], "O48": [9.12, 7.41, 8.17], "O64": [7.01, 5.0, 4.77], "O67": [1.31, 12.69, 6.77], "O69": [6.81, 8.98, 8.8], "O71": [2.48, 7.08, 7.17], "O73": [4.29, 9.18, 6.08], "O79": [2.11, 9.88, 7.45], "O86": [9.4, 4.4, 6.22], "O90": [8.75, 11.22, 9.59], "O91": [6.87, 7.27, 6.53], "O102": [3.49, 12.15, 8.52], "O103": [6.04, 10.99, 10.33], "As108": [5.39, 9.39, 9.72]}}, {"charge": "−1", "unpaired_electrons": 0, "carriers": "on or beside the defect", "lowest_of_the_charges_tried_at_fermi_levels": "above 3.28 eV", "formation_energy_in_r2scan_ev": 4.36, "correction_included_in_hse06_ev": 0.19, "bonds_of_the_added_As": "O at 1.78, O at 1.78, O at 1.79 Å", "unpaired_electrons_tried_in_either_method": [0, 2], "starts": {"HSE06": 1, "r²SCAN": 19}, "largest_force_ev_per_angstrom": 0.013, "relaxed_positions_of_atoms_that_moved_over_0.15_angstrom": {"Ge16": [4.08, 6.94, 13.15], "Ge28": [1.24, 6.26, 0.42], "Ge30": [2.48, 9.33, 12.32], "Ge34": [9.29, 7.46, 12.2], "O38": [10.65, 7.78, 3.53], "O41": [9.99, 8.12, 0.81], "O43": [2.24, 10.2, 10.82], "O45": [4.13, 8.9, 8.95], "O47": [-0.15, 7.53, 6.77], "O52": [0.52, 2.98, 10.76], "O56": [3.95, 8.4, 12.17], "O57": [7.13, 0.49, 7.7], "O58": [0.88, 5.24, 5.8], "O65": [10.61, 6.4, 12.0], "O69": [6.78, 8.92, 8.43], "O82": [7.74, 6.69, 12.47], "O84": [1.07, 8.32, 12.36], "O94": [1.31, 8.81, 2.33], "O98": [2.58, 6.74, 13.95], "O100": [0.57, 6.12, 2.1], "O103": [5.74, 10.91, 9.79], "O105": [1.47, 5.47, 11.98], "O107": [5.81, 6.72, 1.53], "As108": [5.66, 9.13, 9.81]}}]}